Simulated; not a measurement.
{"formula": "Li4Cr3V3O12", "space_group": "P-1", "property": "Bader charges", "method": {"name": "r²SCAN+U (U = 1 eV on Cr and 1 eV on V), with Bader's analysis of the density", "program": "our DFT code", "known_error": "In our tests on over 100 crystals, our DFT code's and VASP's mean charges of an element differed by 0.01 e in the median, and by about 0.3 e at most, in perchlorates, where our DFT code's match a calculation with all the electrons."}, "notes": ["Sites are numbered by element in the order of the structure's list, and are given only where an element's atoms differ by 0.05 e or more.", "A Bader charge is not an oxidation state: in a salt it's usually smaller, and in an alloy it also counts how the atoms share the space.", "Our own script averages the atoms' charges, and gives any maximum of the density on a bond between two like atoms of a non-metal or metalloid to those atoms.", "The remaining notes are on the crystal's structure and ground state.", "In our tests on oxides, the gap in r²SCAN with a U missed measured ones by 0.5 eV on average, and was about as often too wide as too narrow.", "r²SCAN+U can choose the wrong magnetic order, or give one to a crystal that really has none."], "caution": "The crystal's structure or ground state is in some doubt; see the notes after the results.", "structure": {"cell": {"a": 5.044, "b": 5.899, "c": 7.681, "alpha": 77.89, "beta": 76.82, "gamma": 73.98}, "sites": [["Li", "2i", 0.0043, 0.1721, 0.3299], ["Li", "2i", 0.5025, 0.3337, 0.1647], ["Cr", "1a", 0, 0, 0], ["Cr", "2i", 0.0026, 0.3298, 0.6701], ["V", "1h", 0.5, 0.5, 0.5], ["V", "2i", 0.4925, 0.1707, 0.8266], ["O", "2i", 0.2336, 0.3638, 0.4221], ["O", "2i", 0.2391, 0.0158, 0.7609], ["O", "2i", 0.2583, 0.8231, 0.3967], ["O", "2i", 0.2547, 0.6937, 0.0916], ["O", "2i", 0.2621, 0.4839, 0.7391], ["O", "2i", 0.2735, 0.1407, 0.0699]], "relaxed_in": "r²SCAN+U (U = 1 eV on Cr and 1 eV on V)", "starting_structure": "a calculated one from the Materials Project"}, "values": {"mean_charges_e": {"Li": 0.91, "Cr": 1.82, "V": 2.09, "O": -1.28}, "charges_of_unlike_sites_e": {"V1": 1.97, "V2": 2.15}, "mean_basin_volumes_Å3": {"Li": 3.0, "Cr": 7.5, "V": 7.0, "O": 12.9}}, "ground_state": {"method": "r²SCAN+U", "program": "our DFT code", "energy_above_hull_meV_per_atom": 61, "magnetic_order": "ferrimagnetic", "kind_of_order_is_decided_in_this_method": false}, "notes_on_the_results": {"notes": ["The remaining notes are on the crystal's structure and ground state.", "The magnetic order is undecided, since the lowest states are too close to rank with confidence."]}, "run_times": {"this_property": ["Our DFT code, r²SCAN+U single point with Bader charges (22 atoms, 224 k-points, spin-polarised): 85 s on 16 vCPUs (Intel Xeon)."]}}